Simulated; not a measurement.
{"step": "Al(CH3)3* + MoO2Br2* → Al(CH3)3Br* + MoO2Br*", "face": "Mo(110)", "about": "Part of a network of reactions for the thermal atomic layer deposition of Mo on itself. The slab was cut from the crystal at rev-vdW-DF2's lattice (a = 3.149 Å), and is 6.7 Å thick, with its lowest 50% of atoms held. In rev-vdW-DF2's tests of this slab with Cl, CO and an adatom, a finer k-mesh than the energies' moved an energy of adsorption by up to 0.03 eV (1.5%), a wider cell (where the site was the same) by 0.02 eV (0.8%), and more held layers by 0.02 eV (0.9%), where the percentages are of those energies' mean size. ", "method": "Plane-wave PAW DFT in our DFT code. rev-vdW-DF2 made the structures and vibrations, from starts that learned potentials proposed, and r²SCAN+rVV10, optB88-vdW and RPBE are single points on those structures. optB88-vdW is close kin to rev-vdW-DF2, so their agreement shows little, and RPBE has no dispersion, so it binds large fragments too weakly. A star marks what is adsorbed. Each fragment is alone in its cell on a clean face, where a film that grows is crowded and rough. Energies are electronic, with no zero-point energy unless they say so. The slab is Mo64, with its lowest 32 atoms held, in a cell of 1.12 nm² by 25 Å, with a dipole correction. Its k-mesh is 2×2 shifted for structures and 3×3 for energies, which are extrapolated from a Gaussian smearing of 0.2 eV. Each energy had a search for lower electronic states. rev-vdW-DF2's also tested for a magnet, and the other methods have spin only where it found one. Reactants and products are each at their lowest found, and apart, from runs that aren't among those timed here. For a metal complex that any cycle doses, a whole silane, H2, O2, O3 and N2O, that is only among the forms in which it lands from the gas.", "search": "The learned potential PET-MAD began 36 scans and 80 guesses with the bonds half made, and refined the lowest.", "known_errors": ["Against 9 binding energies of H, O and small molecules on Ru, Rh and Ir, derived from measurements, the mean absolute error was 0.33 eV (29% of the mean size) in rev-vdW-DF2, 0.49 (43%) in r²SCAN+rVV10, 0.33 (29%) in optB88-vdW and 0.29 (25%) in RPBE. In rev-vdW-DF2, all of them were too strong. RPBE's error is mostly that of NH₃ and two alkanes, which it binds too weakly or not at all. In rev-vdW-DF2, 7 differences between them of over 0.2 eV (0.61 on average) were 25% off, and 100% had the right sign. So rev-vdW-DF2 missed our pass mark (0.2 eV and 25%, with differences under 50% off and 85% right in sign). Trends between faces are barely tested. No measured case had a halogen, a precursor or a large ligand, or was on Mo or a compound.", "In all 26 whole reactions that were checked against tabulated enthalpies (of metal halides, carbonyls and RuO₄), all four methods put the way from the gaseous precursor to the film too far uphill, by a mean 1.6 to 1.9 eV a molecule (47% to 57% of the mean size). Their spread doesn't show this error, and how it's shared among the steps is unknown.", "A random 162 steps were searched again on PET-MAD alone, about three times as hard and from another seed. In rev-vdW-DF2 its top was over 0.1 eV lower (about 14% of a typical barrier) in 24, and that much higher in 11. Only 10 of the lower ones were converged saddles that lead to the products, and those were at most 0.5 eV lower.", "As a test of the program alone, VASP made r²SCAN+rVV10 single points on the same structures for 1099 steps of smaller fragments without spin. Its barriers differed from our DFT code's by a mean 0.004 eV (0.6% of their mean size), and by at most 0.03."], "outcome": "Its barrier is unknown, which doesn't show that the step is slow. The search with the potential found no path from these reactants to these products.", "reaction_energy_eV": {"rev-vdW-DF2": 1.04, "r²SCAN+rVV10": 1.16, "optB88-vdW": 0.85, "RPBE": 0.44, "range": "0.72 eV, 83% of their mean size (0.31 eV without RPBE)", "signs": "agree"}, "doubts": ["Some of these results are doubtful; see the notes after them."], "notes_on_the_results": {"doubts": ["Al(CH3)3Br* has a pose 1.26 eV lower in rev-vdW-DF2 that counts as broken, though its Al–C distance is only 2.76 Å, so its energy depends on where a bond is taken to end."]}, "run_times": ["a search for a fragment's poses with the learned potential PET-MAD (77 atoms): 574 s on 16 vCPUs (AMD EPYC).", "a search for a step's saddles with the learned potential PET-MAD (82 atoms): 1,638 s on 16 vCPUs (AMD EPYC)."]}